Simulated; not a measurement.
{"material": "amorphous In₇₁Al₂₂Zn₇ oxide", "nominal_atomic_percent": {"Al": 8.92, "In": 28.8, "O": 59.43, "Zn": 2.84}, "how_its_cells_were_made": "The learned potential PET-MAD-S 1.6 cooled 6 melts of about 101 atoms (starting temperature 3500 to 3900 K) at 76 to 85 K/ps, with its pressure corrected to DFT's, to 45% of their starting temperature, and then to 300 K in a few ps. VASP, in r²SCAN+rVV10 without spin, then relaxed each glass's atoms and volume at 0 K. Springs kept the hot anions from pairing. So fast a quench leaves more disorder than a real glass has, and the composition may really crystallise or unmix.", "cell": "Number 6 of 6. One cell's values scatter about the glass's.", "atoms_in_the_cell": {"Al": 9, "In": 29, "O": 60, "Zn": 3}, "structure": {"method": "A learned potential's quench, last relaxed in r²SCAN+rVV10 by our DFT code.", "cubic_cell_side_angstrom": 10.8, "positions_angstrom": {"Al": [[5.0, 7.13, 0.2], [10.09, 0.69, 7.72], [5.48, 2.29, 4.79], [7.4, 6.43, 1.34], [6.16, 6.23, 6.76], [7.7, 7.82, 5.08], [4.86, 1.39, 1.56], [9.26, 9.68, 10.46], [5.88, 0.5, 7.22]], "In": [[10.46, 4.61, 2.1], [6.74, 1.32, 9.88], [7.79, 10.8, 4.82], [7.92, 3.04, 7.14], [10.06, 3.24, 9.91], [4.35, 9.59, 9.34], [7.08, 8.32, 8.71], [2.78, 4.34, 10.43], [10.28, 6.57, 10.24], [0.9, 3.91, 7.34], [1.55, 7.21, 5.12], [9.42, 6.09, 6.82], [4.36, 3.5, 7.71], [0.02, 10.21, 4.88], [2.66, 0.99, 6.44], [2.39, 6.37, 2.04], [2.62, 3.85, 4.53], [5.03, 4.09, 1.78], [7.66, 4.84, 4.19], [2.94, 9.75, 2.95], [2.75, 1.33, 10.1], [0.93, 8.93, 7.97], [6.47, 9.41, 1.8], [3.41, 6.61, 7.96], [9.92, 7.94, 2.88], [1.42, 9.29, 0.27], [4.42, 9.0, 5.76], [10.34, 2.75, 4.63], [8.32, 1.7, 1.89]], "O": [[9.79, 0.9, 3.93], [2.63, 8.17, 6.83], [0.01, 7.64, 6.56], [2.98, 10.5, 4.89], [6.73, 5.11, 2.35], [1.06, 5.39, 0.62], [5.97, 0.77, 5.51], [8.91, 6.49, 4.58], [6.4, 9.03, 4.91], [6.86, 3.28, 5.26], [9.97, 2.6, 1.06], [8.72, 1.01, 6.62], [4.71, 10.54, 2.17], [4.0, 2.69, 5.68], [2.81, 2.13, 8.15], [3.96, 5.67, 0.75], [3.6, 2.63, 1.01], [9.61, 4.05, 6.18], [5.38, 7.73, 7.49], [6.03, 2.11, 7.88], [0.64, 10.72, 6.78], [10.14, 10.35, 9.06], [10.58, 2.29, 8.16], [7.97, 7.91, 2.19], [7.83, 7.47, 6.87], [1.92, 0.29, 1.35], [8.1, 0.09, 0.22], [5.52, 7.46, 1.9], [7.32, 0.24, 2.85], [2.29, 10.18, 9.35], [8.98, 3.55, 3.25], [0.57, 6.34, 3.16], [9.09, 5.78, 0.99], [4.74, 0.65, 10.4], [5.91, 8.78, 10.53], [3.82, 7.57, 9.73], [4.85, 4.0, 9.65], [0.93, 8.86, 3.71], [10.29, 9.09, 1.01], [1.3, 2.5, 5.72], [8.01, 3.03, 9.38], [9.02, 9.08, 4.67], [1.08, 3.3, 3.1], [5.01, 2.39, 3.14], [10.21, 5.11, 8.71], [1.64, 5.23, 5.77], [1.32, 2.79, 10.49], [7.26, 5.07, 7.6], [0.99, 7.77, 9.64], [6.42, 2.25, 0.99], [4.61, 5.34, 6.8], [3.49, 7.83, 4.21], [6.56, 6.24, 10.56], [8.79, 8.09, 9.79], [6.81, 10.4, 8.38], [4.31, 10.49, 7.36], [6.36, 6.41, 4.98], [2.74, 8.3, 1.47], [2.39, 4.86, 8.46], [3.69, 5.12, 3.29]], "Zn": [[6.69, 4.61, 9.52], [4.98, 6.69, 3.61], [1.15, 2.03, 1.61]]}}, "density": {"method": "The volume that VASP's r²SCAN+rVV10 gave after the learned potential's quench.", "known_error": "It was 4% from the measured density (root mean square) in 45 oxide glasses and dense films.", "g_per_cm3": 6.23}, "thermal_conductivity": {"method": "Calculated by the harmonic theory of Allen and Feldman, in r²SCAN+rVV10 without spin, by our plane-wave PAW DFT code. That relaxed the cell's atoms again at its volume, to 0.003 eV/Å, and found its force constants by perturbation theory, at 500 eV and Γ. They were interpolated to 4×4×4 wavevectors, with the long-ranged forces of the Born charges. A mode's diffusivity sums its couplings to the others by the heat flux, and we gave that sum's delta function a Gaussian's standard deviation of 1.1 meV, which is four spacings of the lower half of the modes. The modes have Bose–Einstein statistics, and the structure is frozen at every temperature. Anharmonicity, the long free paths of sound waves, any electrons' heat and a film's interfaces are left out.", "known_error": "It usually reads low, and it failed its check on films. For about 55 bulk oxide glasses at room temperature, it gave a median 0.8 of the measured value, and 0.65 to 1.1 for eight in ten. About a quarter of those were measured as diffusivities, which we multiplied by our own heat capacities. For 19 oxide and nitride films the median was 0.8 too, but that range was 0.5 to 1.6, and it predicted the changes between one laboratory's films no better than assuming none. In–Zn and In–Ga–Zn oxides read 0.45 to 0.75, and no oxide of Hf or Zr could be checked. Other temperatures are nearly unchecked, and the cold values can be much lower still, as Si₃N₄'s was at 100 K.", "cautions": ["Some of these results are doubtful; see the notes after them."], "at_300_k_w_per_m_k": 0.805, "along_x_y_and_z_at_300_k_w_per_m_k": [0.79, 0.803, 0.823], "by_temperature_w_per_m_k": {"100 K": 0.439, "150 K": 0.584, "200 K": 0.686, "250 K": 0.756, "300 K": 0.805, "400 K": 0.865, "500 K": 0.898, "600 K": 0.917}, "notes_on_the_results": {"cautions": ["In this cell, some interpolated modes away from Γ are imaginary, and are left out."]}}, "dielectric_response": {"method": "Perturbation theory in r²SCAN+rVV10 by our DFT code, on a shifted 2×2×2 mesh, with the ions' part from the harmonic modes at Γ. One soft mode can dominate that part in a cell.", "known_error": "These weren't themselves checked against measurements. In 356 oxide cells both constants were a median 2% above those of a method in VASP, whose static constant erred by about 25% against measured oxides. That one was 1.6 to 1.8 times too high for five of nine films with much La or Zr, and only 0.4 to 0.6 of the four highest measured constants, those of Nb₂O₅, SrTa₂O₆, LaLuO₃ and a bismuth borate.", "electronic_dielectric_constant": 4.17, "static_dielectric_constant": 18.7, "mean_born_charges_e": {"Al": 2.8, "In": 3.26, "O": -2.1, "Zn": 2.17}}, "run_times": ["r²SCAN+rVV10 relaxation, perturbation theory with a field and Allen–Feldman sums in our DFT code (101 atoms): 596 s on 16 vCPUs (AMD EPYC)."]}